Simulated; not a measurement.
{"formula": "NaAl(CN2)2", "space_group": "Pbcn", "property": "relaxed structure and formation energy", "method": {"name": "r²SCAN", "program": "dft", "known_error": "On compounds other than oxides and halides in our tests, it missed measured formation enthalpies by 0.06 eV per atom and volumes by 1.6% on average. Its competing phases and elements may have used any of our builds. Put on one zero, their energies agreed within 0.13 meV per atom in nine of ten, but about one magnetic run in fifty ended in another state."}, "notes": ["A learned potential took the relaxation's first steps, and DFT finished it. No distortion of lower symmetry was looked for, except any that an order of spins or orbitals brings, so the crystal may be unstable against one.", "The hull is built from a list of measured and predicted phases of these elements, in the same method. Most of those were relaxed by a learned potential and then loosely by DFT, which in a few left the potential's cell as it was.", "A label such as N1 counts that element's sites, in the structure's order.", "The formation energy is relative to bcc Na, fcc Al, graphite and N₂ molecules.", "Our list of phases has no other structure of this formula, so none was compared.", "The gap in r²SCAN is typically 20 to 30% too narrow, by our tests."], "structure": {"cell": {"a": 9.157, "b": 6.891, "c": 5.513}, "sites": [["Na", "4c", 0, 0.1179, 0.25], ["Al", "4c", 0, 0.6113, 0.25], ["C", "8d", 0.243, 0.3621, 0.0953], ["N", "8d", 0.1138, 0.4084, 0.0622], ["N", "8d", 0.1304, 0.1791, 0.625]], "relaxed_in": "r²SCAN", "before_relaxation": {"source": "a guess, made by putting other elements into another crystal's structure, and relaxing or resizing it with learned potentials", "space_group": "Pbcn", "cell": {"a": 9.193, "b": 6.859, "c": 5.502}, "sites": [["Na", "4c", 0, 0.1181, 0.25], ["Al", "4c", 0, 0.6137, 0.25], ["C", "8d", 0.2423, 0.3626, 0.0971], ["N", "8d", 0.1136, 0.4084, 0.0631], ["N", "8d", 0.1315, 0.177, 0.628]]}}, "values": {"formation_energy_eV_per_atom": -0.619, "energy_above_hull_meV_per_atom": 0, "cohesive_energy_eV_per_atom": 5.5, "band_gap_eV": 4.14, "gap_is_direct": true, "least_direct_gap_eV": 4.14, "density_g_per_cm3": 2.48, "volume_Å3_per_atom": 10.87, "magnetic_order": "none", "dimensions_of_bonding": 3, "is_polar": false, "nearest_neighbours_Å": {"C–N": 1.2, "Al–N": 2.0, "Na–N": 2.42}, "neighbours": {"Na": "6 N (2 at 2.42, 2 at 2.47 and 2 at 2.48 Å)", "Al": "6 N (2 at 2.00, 2 at 2.02 and 2 at 2.03 Å) [AlN₆ octahedron, angles 77 to 97°]", "C": "2 N at 1.20 and 1.24 Å (179° apart)", "N1": "1 C at 1.24 Å, 2 Al at 2.02 and 2.03 Å and 1 Na at 2.48 Å", "N2": "1 C at 1.20 Å, 1 Al at 2.00 Å (C–N–Al 142°) and 2 Na at 2.42 and 2.47 Å"}, "shortest_distances_of_other_pairs_Å": {"Al–Al": 3.15, "Na–Na": 3.2, "Na–Al": 3.33}, "lowest_mixture_of_other_formulas": [{"formula": "Na2CN2", "space_group": "C2/m", "share_of_atoms": 0.312, "formation_energy_eV_per_atom": -0.58, "structure_is_from": "the Materials Project"}, {"formula": "N2", "space_group": "Pa-3", "share_of_atoms": 0.25, "formation_energy_eV_per_atom": -0.016, "structure_is_from": "the Materials Project"}, {"formula": "AlN", "space_group": "P6_3mc", "share_of_atoms": 0.25, "formation_energy_eV_per_atom": -1.631, "structure_is_from": "the Materials Project"}, {"formula": "C", "share_of_atoms": 0.188}], "energy_above_that_mixture_meV_per_atom": -26}, "notes_on_the_results": {"notes": ["Through its 6 N, Na shares edges with 2 Na and 4 Al. Through its 6 N, Al shares edges with 4 Na and 2 Al. That count leaves out C.", "The relaxed crystal is itself among the listed phases, one built by analogy with a form of LiAlC₂N₄.", "No moments survive from a start with parallel spins.", "The band gap is direct, at Γ."]}, "run_times": {"relaxation_and_ground_state": ["The learned potential PET-MAD, first guess at the structure, which DFT may not use (32 atoms): 11 s on 4 vCPUs (Intel Xeon).", "r²SCAN single point (32 atoms, 36 k-points, spin-polarised): 56 s on 4 vCPUs (Intel Xeon).", "r²SCAN single point (32 atoms, 120 k-points): 11 s on 16 vCPUs (Intel Xeon).", "r²SCAN relaxation (32 atoms, 36 k-points, 6 steps): 16 s on 16 vCPUs (Intel Xeon).", "r²SCAN single point with band energies (32 atoms, 36 k-points, bands at 55 k-points): 9 s on 16 vCPUs (Intel Xeon).", "r²SCAN single point with band energies, 2 runs (32 atoms, 36 k-points): 22 s (bands at 10 k-points) and 27 s (bands at 6 k-points) on 4 vCPUs (Intel Xeon).", "Together these used 17 vCPU-minutes."]}}